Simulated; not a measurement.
{"formula": "Ti6ON2", "space_group": "P-31m", "property": "orbital make-up of the electronic states", "method": {"name": "r²SCAN, with Löwdin's projections of the states", "program": "our DFT code", "known_error": "In our tests on 61 crystals, our DFT code and VASP agreed within 0.05 eV on a centre and 1 point on a share nine times in ten, but another choice of orbitals often changes a share by 10 to 60% of itself, and typically moves a centre by 0.1 eV, or by 0.3 for an early metal's d and 0.7 for a metal's p."}, "notes": ["Our DFT code projects the states on free atoms' orbitals, made orthogonal by Löwdin's method, and our own script averages over energy, so counts and shares are approximate.", "A shell's centre is the mean energy of the middle 80% of its filled states, over all its element's atoms, and its marks are the means around their 10% and 90% points. Its count includes its share of the bonds, so a formally empty shell has one too.", "What a shell has below the lowest energy that is counted, as in the 2s bands of N, O and F, is left out, so its count can be short.", "Energies are from the Fermi level, and states are counted down to −12 eV. A shell may have gaps between its marks, so its centre is a mean and needn't be a level. Weight in a distant band can pull a mark far out, and the centre too.", "Densities of states are of both spins, and are converged to about 5%, except beside narrow peaks and in dips. Those at the Fermi level are averaged over about 0.1 eV, so beside a steep edge they take in its tail.", "The rest of the states lies in shells that aren't named, such as most elements' outer s, or in no orbital, as between the atoms. Most metals' empty p shells aren't projected on, so their neighbours' counts and shares take in part of that weight."], "values": {"filled_shells": {"Ti 3d": {"electrons_per_atom": 2.7, "centre_eV": -1.76, "lower_mark_eV": -5.9, "upper_mark_eV": -0.2}, "O 2p": {"electrons_per_atom": 4.9, "centre_eV": -7.35, "lower_mark_eV": -7.7, "upper_mark_eV": -5.7}, "N 2p": {"electrons_per_atom": 4.2, "centre_eV": -5.2, "lower_mark_eV": -6.1, "upper_mark_eV": -3.8}}, "states_at_the_fermi_level_per_eV_per_atom": 0.67, "mean_states_per_eV_per_atom_in_ranges_from_the_fermi_level": {"−1.5 to 0 eV": 0.89, "−0.3 to 0 eV": 1.04, "0 to 0.3 eV": 0.43, "0 to 1.5 eV": 0.5}, "shares_at_the_fermi_level_percent": {"Ti 3d": 87, "N 2p": 3, "O 2p": 1, "the rest": 9}, "states_at_the_fermi_level_per_eV_per_atom_of_its_element": {"Ti 3d": 0.88, "O 2p": 0.06, "N 2p": 0.092}}, "structure": {"cell": {"a": 5.171, "c": 4.762}, "sites": [["Ti", "6k", 0.3373, 0, 0.2528], ["O", "1a", 0, 0, 0], ["N", "2c", "1/3", "2/3", 0]], "relaxed_in": "r²SCAN", "starting_structure": "a calculated one from the Alexandria database"}, "ground_state": {"method": "r²SCAN", "program": "our DFT code", "energy_above_hull_meV_per_atom": 15, "magnetic_order": "none"}, "notes_on_the_results": {"notes": ["Within 1.5 eV of the Fermi level the density of states, per eV and atom and averaged over about 0.1 eV, is highest (1.37) at −1.10 eV. It stays above half of that from −1.28 to −0.53 eV. Within 1.5 eV of the Fermi level it is lowest (0.26) at +0.40 eV."]}, "run_times": {"this_property": ["Our DFT code, r²SCAN single point with density of states (9 atoms, 8×8×8 k-mesh, 3,150-point k-mesh for the density of states): 12 s on 16 vCPUs (AMD EPYC)."]}}